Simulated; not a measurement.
{"formula": "Ba2ErNbO6", "space_group": "Fm-3m", "property": "dielectric response", "method": {"name": "r²SCAN perturbation theory, at 0 K", "program": "our DFT code", "known_error": "In our tests against measurements, in r²SCAN, electronic permittivities under 5, in transition metals' compounds, were typically 10% off (4 crystals); in oxides with 4f in the core, three electronic ones were within 7%."}, "notes": ["The indices and the reflectance, at normal incidence, hold well below the gap and above the vibrations, and the polarisability is by Clausius and Mossotti's relation.", "Tensors have x along a and y in the plane of a and b, and a Born tensor is that of the atom at its site's listed position, with a row for each direction of the field.", "The listed frequencies are harmonic, at Γ and transverse, with each degenerate set given once, and a negative one is imaginary. Stability away from Γ wasn't calculated.", "The remaining notes are on the crystal's structure and ground state.", "Er is calculated as trivalent, with its 4f electrons held in the core, so their moment and levels are left out. Its PAW file is pslibrary's, regenerated with an added f projector that was set by agreement with VASP.", "The gap in r²SCAN is usually too narrow, but the 4f levels that are left out, above all Pr's and Tb's, can really lie inside a wide gap, and make the real one narrower still."], "caution": "Some of these results are doubtful; see the notes after them.", "values": {"static_permittivity": null, "electronic_permittivity": 4.44, "ionic_permittivity": null, "refractive_index": 2.11, "principal_refractive_indices": [2.108, 2.108, 2.108], "birefringence": 0.0, "reflectance_below_the_gap": 0.127, "electronic_polarisability_Å3_per_formula_unit": 19.0, "static_permittivity_tensor": null, "electronic_permittivity_tensor": [[4.44, 0, 0], [0, 4.44, 0], [0, 0, 4.44]], "born_charges_e": [{"site": "Ba", "mean": 2.73}, {"site": "Er", "mean": 4.83}, {"site": "Nb", "mean": 6.77}, {"site": "O", "mean": -2.84, "tensor": [[-4.63, 0, 0], [0, -1.95, 0], [0, 0, -1.95]]}], "infrared_active_frequencies_cm-1": [96, 169, 293, 520], "permittivity_that_each_adds": null, "other_optical_frequencies_cm-1": [-57, 97, 188, 378, 555, 812], "highest_polar_longitudinal_frequency_cm-1": 701}, "structure": {"cell": {"a": 8.419}, "sites": [["Ba", "8c", 0.25, 0.25, 0.25], ["Er", "4a", 0, 0, 0], ["Nb", "4b", 0.5, 0.5, 0.5], ["O", "24e", 0.2629, 0, 0]], "relaxed_in": "r²SCAN", "starting_structure": "a calculated one from the Materials Project"}, "ground_state": {"method": "r²SCAN", "program": "our DFT code", "energy_above_hull_meV_per_atom": 0, "magnetic_order_without_4f_moments": "none"}, "notes_on_the_results": {"notes": ["The static permittivity is too unsure to count as a result. A vibration at Γ is imaginary, at 57i cm⁻¹, so in r²SCAN the crystal would distort, unless zero-point motion or heat holds it. The ions' response holds only at a minimum. Moving the atoms along the vibration at 57i cm⁻¹ would lower the space group to I4/m, R-3 or C2/m, or further, depending on how its components are combined. As calculated, the static permittivity would be 48.5.", "The lowest optical vibration's kinetic energy is 100% O, and the highest one's 100% O.", "The structure's symmetry forbids piezoelectricity."]}, "run_times": {"this_property": ["Our DFT code, r²SCAN DFPT Γ-point phonons, permittivity and Born charges with their ground state (10 atoms, 4×4×4 k-mesh, 4×4×4 k-mesh for the field's response in a reduced basis, 8×8×8 k-mesh for the sum of the electric susceptibility): 4.9 min on 4 vCPUs (AMD EPYC)."]}}